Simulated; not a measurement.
{"formula": "TlAgPuCl6", "space_group": "P-31c", "property": "altermagnetism and spin splitting", "method": {"name": "r²SCAN+U (U = 1 eV on Pu)", "program": "dft", "known_error": "Its classing of a given order agreed with a second analysis for all 137 antiferromagnets in our tests, so it is as sure as the calculated order and structure."}, "notes": ["These values belong to the calculated collinear order, which may well not be the real one, and another order would have others.", "The values leave out spin–orbit coupling.", "The remaining notes are on the crystal's structure and ground state.", "The moments on plutonium are the spins alone, without the orbital moment, which opposes the spin and is usually as large or larger. The real moments on plutonium, and their order, may be quite different, or they may vanish.", "An order of f orbitals can distort a crystal far more here than it really does.", "r²SCAN+U can choose the wrong magnetic order, or give one to a crystal that really has none."], "caution": "The crystal's structure or ground state is in some doubt; see the notes after the results.", "values": {"is_altermagnet": false, "largest_spin_moment_within_a_sphere_μB": 3.91}, "structure": {"cell": {"a": 6.911, "c": 14.001}, "sites": [["Tl", "2b", 0, 0, 0], ["Ag", "2c", "1/3", "2/3", 0.25], ["Pu", "2d", "2/3", "1/3", 0.25], ["Cl", "12i", 0.0146, 0.3669, 0.642]], "relaxed_in": "r²SCAN+U (U = 1 eV on Pu)", "starting_structure": "a calculated one from the Alexandria database"}, "ground_state": {"method": "r²SCAN+U", "program": "dft", "energy_above_hull_meV_per_atom": 20, "magnetic_order": "antiferromagnetic", "kind_of_order_is_decided_in_this_method": false}, "notes_on_the_results": {"notes": ["In the calculated order, spins are parallel out to 6.91 Å, and opposed in all of the Pu–Pu pairs at 8.06 Å and in all at 10.62 Å. The real crystal's pattern can be another.", "It isn't an altermagnet, since an inversion takes one spin's atoms to the other's, which makes the two spins' bands the same at every k-point. None of the orders that were searched is one.", "The remaining notes are on the crystal's structure and ground state.", "The magnetic order is undecided, since the lowest states are too close to rank with confidence.", "An order of the f orbitals strains the crystal by up to 1.4% and shifts atoms by up to 0.04 Å, which is averaged out in the structure that is given."]}}